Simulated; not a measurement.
{"formula": "Ca2Cu2Sn3", "space_group": "Cmcm", "property": "Bader charges", "method": {"name": "r²SCAN, with Bader's analysis of the density", "program": "our DFT code", "known_error": "In our tests on over 100 crystals, our DFT code's and VASP's mean charges of an element differed by 0.01 e in the median, and by about 0.3 e at most, in perchlorates, where our DFT code's match a calculation with all the electrons."}, "notes": ["Sites are numbered by element in the order of the structure's list, and are given only where an element's atoms differ by 0.05 e or more.", "A Bader charge is not an oxidation state: in a salt it's usually smaller, and in an alloy it also counts how the atoms share the space.", "Our own script averages the atoms' charges, and gives any maximum of the density on a bond between two like atoms of a non-metal or metalloid to those atoms.", "Electrons between the atoms, as in an electride, count as an atom's unless the density has a maximum there.", "The values leave out spin–orbit coupling."], "structure": {"cell": {"a": 4.581, "b": 19.59, "c": 7.199}, "sites": [["Ca", "4c", 0, 0.0483, 0.25], ["Ca", "4c", 0, 0.8378, 0.25], ["Cu", "8f", 0, 0.3036, 0.5677], ["Sn", "4c", 0, 0.2237, 0.25], ["Sn", "8f", 0, 0.43, 0.0548]], "relaxed_in": "r²SCAN", "starting_structure": "a calculated one from the Alexandria database"}, "values": {"mean_charges_e": {"Ca": 1.37, "Cu": -0.29, "Sn": -0.72}, "charges_of_unlike_sites_e": {"Sn1": -0.42, "Sn2": -0.87}, "mean_basin_volumes_Å3": {"Ca": 14.7, "Cu": 17.7, "Sn": 32.3}}, "ground_state": {"method": "r²SCAN", "program": "our DFT code", "energy_above_hull_meV_per_atom": 42, "magnetic_order": "none"}, "run_times": {"this_property": ["Our DFT code, r²SCAN single point with Bader charges (14 atoms, 360 k-points): 23 s on 16 vCPUs (AMD EPYC)."]}}